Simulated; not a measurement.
{"formula": "Ba3IrO6", "space_group": "C2/m", "property": "lattice thermal conductivity", "of": {"temperature_K": 300}, "method": {"name": "harmonic phonons by finite displacements in r²SCAN", "program": "Our DFT code for the forces and phonopy 4.13 for the interpolation, with our own scripts for the force constants and sums", "known_error": "In our tests of r²SCAN, 11 of 136 crystals with a measured structure had an imaginary mode, and in 7 crystals whose lowest mode was at 20i to 73i cm⁻¹, VASP's lay within 9 cm⁻¹ of it."}, "notes": ["Wavevectors q are in the reciprocal axes of the conventional cell.", "The values leave out spin–orbit coupling.", "The remaining notes are on the crystal's structure and ground state.", "With spin–orbit coupling a gap in r²SCAN is usually too narrow, so it needn't be nearer the real one than the gap without.", "The magnetic orders were compared without spin–orbit coupling, which is strong on Ir, and can change which is lowest.", "r²SCAN can choose the wrong magnetic order, or give one to a crystal that really has none."], "caution": "The crystal's structure or ground state is in some doubt; see the notes after the results.", "structure": {"cell": {"a": 10.491, "b": 6.075, "c": 6.324, "beta": 123.44}, "sites": [["Ba", "2a", 0, 0, 0], ["Ba", "4i", 0.2413, 0, 0.7271], ["Ir", "2d", 0, 0.5, 0.5], ["O", "4i", 0.2924, 0, 0.2045], ["O", "8j", 0.0539, 0.2756, 0.3451]], "relaxed_in": "r²SCAN", "starting_structure": "a calculated one from the Open Quantum Materials Database"}, "values": {"conductivity_W_per_m_K": null}, "ground_state": {"method": "r²SCAN", "program": "our DFT code", "energy_above_hull_meV_per_atom": 0, "magnetic_order": "antiferromagnetic"}, "notes_on_the_results": {"notes": ["No conductivity was calculated, since the Boltzmann equation needs every phonon to be real.", "There are imaginary modes at 2 of the 6 wavevectors that were calculated. The lowest calculated mode is 20i cm⁻¹ at the zone-boundary point q = (1, 0, 0). It has 70% of its kinetic energy on Ba and 30% on O, and moves the atoms mostly along b. O moves furthest. So the crystal would probably distort at 0 K, unless zero-point motion prevents it. Heat can make such a structure stable, which harmonic phonons can't show.", "The remaining notes are on the crystal's structure and ground state.", "Without a U, the gap in r²SCAN of a compound with moments on an open d shell can be several times too narrow."]}, "run_times": {"this_property": ["Our DFT code, r²SCAN single point, 87 runs (spin-polarised): from 22 s (20 atoms, 192 k-points) to 92 s (40 atoms, 96 k-points) on 16 vCPUs (AMD EPYC), summing to 84 min.", "Our DFT code, PBEsol+U single point (20 atoms, 36 k-points, spin-polarised): 17 s on 4 vCPUs (AMD EPYC).", "Our DFT code, PBEsol+U single point, 2 runs (20 atoms, spin-polarised): 12 s (144 k-points) and 14 s (120 k-points) on 16 vCPUs (AMD EPYC).", "Our DFT code, PBEsol+U relaxation (20 atoms, 60 k-points, spin-polarised, 5 steps): 13 s on 16 vCPUs (AMD EPYC).", "Our DFT code, PBEsol+U single point with band energies, 3 runs (20 atoms, 120 k-points, spin-polarised): from 17 s (bands at 33 k-points) to 31 s (bands at 145 k-points) on 16 vCPUs (AMD EPYC), summing to 67 s.", "Our DFT code, PBEsol+U DFPT permittivity and Born charges with their ground state (20 atoms, 120 k-points, 480-point k-mesh for the field's response in a reduced basis, spin-polarised): 6.4 min on 32 vCPUs (AMD EPYC).", "phonopy, phonon spectrum and thermal properties from given force constants (10 atoms): 4 s on 4 vCPUs (AMD EPYC).", "phonopy, phonon density of states from given force constants (10 atoms): 3 s on 4 vCPUs (AMD EPYC).", "Together these used 26 vCPU-hours."]}}